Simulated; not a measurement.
{"formula": "K(O2)F2", "space_group": "C2/m", "property": "refractive index and optical absorption", "method": {"name": "r²SCAN+rVV10 by independent particles, moved to HSE06's gap, without excitons, local fields, phonons or spin–orbit coupling", "program": "dft", "known_error": "We have no test on magnets, and in our tests on 54 other crystals with direct gaps over 1.2 eV, it missed the refractive index measured below the gap by 3% on average."}, "notes": ["In a magnet one shift for all transitions is crude, and those within an ion's own shell, which colour many such crystals, are missing. Local fields would lower the index and the absorption most for light polarised perpendicular to its layers. In our tests on four layered semiconductors, that index less the one within the layers was 0.2 to 0.6 too high, so a large birefringence may be half the real one, and a small one many times too small or of the wrong sign.", "Local fields, which are strong in an O–O pair, would lower the index most along its bond, and can halve the birefringence.", "The onsets share the error of HSE06's gap. We have no test on such magnets, and in our tests on 44 magnetic insulators of 3d metals HSE06 missed the measured gap by 0.7 eV on average.", "The remaining notes are on the crystal's structure and ground state.", "Where the moments lie on non-metals, the gap in r²SCAN+rVV10 can be far narrower than a hybrid functional's.", "r²SCAN+rVV10 can choose the wrong magnetic order, or give one to a crystal that really has none."], "structure": {"cell": {"a": 6.445, "b": 4.005, "c": 6.297, "beta": 79.12}, "sites": [["K", "2a", 0, 0, 0], ["O", "4i", 0.409, 0, 0.507], ["F", "4i", 0.302, 0, 0.2189]], "relaxed_in": "r²SCAN+rVV10", "starting_structure": "a calculated one from the Alexandria database"}, "values": {"refractive_index_at_long_wavelengths": 1.95, "electronic_permittivity": 3.82, "refractive_index_at_589_nm": 2.6, "refractive_index_at_589_nm_by_polarisation": {"along b": 1.49, "at 46° from a": 1.62, "at 35° from c": 3.92}, "birefringence_at_long_wavelengths": 1.235, "birefringence_at_589_nm": 2.43, "abbe_number": null, "onset_of_direct_absorption_at_1_per_μm_eV": 2.36, "onset_above_band_gap_eV": 0.06, "onset_of_direct_absorption_at_10_per_μm_eV": 2.44, "direct_absorption_at_589_nm_per_μm": 0, "efficiency_of_an_ideal_solar_cell_0.5_μm_thick_by_direct_absorption_percent": 14.9}, "ground_state": {"method": "r²SCAN+rVV10", "program": "dft", "energy_above_hull_meV_per_atom": 54, "magnetic_order": "antiferromagnetic"}, "notes_on_the_results": {"notes": ["Every transition is moved up by 0.85 eV, which makes the least direct gap 2.34 eV, as in HSE06. The band gap in HSE06 is 2.30 eV, and without phonons nothing is absorbed between the two.", "The transition across r²SCAN+rVV10's least direct gap is forbidden or nearly so: its Kane energy 2|p|²/m is under 0.01 eV. No transition at that point up to 3.0 eV higher has a mean Kane energy of 1 eV. But absorption is strong just above that gap, so the transition across the least direct gap doesn't describe the edge.", "Some polarisation reaches 1 per μm at 2.34 eV, and at 2.84 eV all of them do, a spread of 0.50 eV. The first polarisation lies at 25° from c and the last along b, 90° apart.", "Up to 9 eV, the mean ε₂, smoothed by 0.1 eV, has peaks of 14 at 2.6 eV and 8.0 at 3.6 eV.", "The mean index rises by 1.0072 from 656 to 486 nm, for an Abbe number of 1.6, which doesn't count, since the crystal absorbs at or near those wavelengths.", "Sunlight (AM1.5G) offers 9.0 mA/cm² above the band gap of 2.30 eV, of which a film 500 nm thick on a mirror, with no reflection at its front, absorbs 8.1. With only the radiative loss of a perfect absorber with that gap, a film's efficiency would be 14.9%."]}, "run_times": {"this_property": ["HSE06 single point with band energies (10 atoms, 48 k-points, bands at 6 k-points, spin-polarised): 18 s on 16 vCPUs (Intel Xeon).", "r²SCAN+rVV10 single point with independent-particle optics (10 atoms, 240 k-points, 120-point k-mesh for the optics, 69 bands, k·p interpolation between the k-points, spin-polarised): 16 s on 16 vCPUs (AMD EPYC).", "r²SCAN+rVV10 single point with independent-particle optics (10 atoms, 240 k-points, 1 k-point for the optics, 14 empty bands, spin-polarised): 14 s on 16 vCPUs (AMD EPYC).", "Together these used 13 vCPU-minutes."]}}